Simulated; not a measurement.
{"formula": "Na4Ni3MnO8", "space_group": "C2/m", "property": "Bader charges", "method": {"name": "r²SCAN+U (U = 2.4 eV on Ni and 1.7 eV on Mn), with Bader's analysis of the density", "program": "our DFT code", "known_error": "In our tests on over 100 crystals, our DFT code's and VASP's mean charges of an element differed by 0.01 e in the median, and by about 0.3 e at most, in perchlorates, where our DFT code's match a calculation with all the electrons."}, "notes": ["Sites are numbered by element in the order of the structure's list, and are given only where an element's atoms differ by 0.05 e or more.", "A Bader charge is not an oxidation state: in a salt it's usually smaller, and in an alloy it also counts how the atoms share the space.", "Our own script averages the atoms' charges, and gives any maximum of the density on a bond between two like atoms of a non-metal or metalloid to those atoms.", "The remaining notes are on the crystal's structure and ground state.", "In our tests on oxides, the gap in r²SCAN with a U missed measured ones by 0.5 eV on average, and was about as often too wide as too narrow.", "r²SCAN+U can choose the wrong magnetic order, or give one to a crystal that really has none."], "caution": "The crystal's structure or ground state is in some doubt; see the notes after the results.", "values": {"mean_charges_e": {"Na": 0.86, "Ni": 1.37, "Mn": 1.99, "O": -1.19}, "charges_of_unlike_sites_e": {"Ni1": 1.27, "Ni2": 1.42, "O1": -1.14, "O2": -1.25, "O3": -1.19}, "mean_basin_volumes_Å3": {"Na": 7.4, "Ni": 8.2, "Mn": 6.8, "O": 12.2}}, "structure": {"cell": {"a": 10.184, "b": 5.972, "c": 6.289, "beta": 123.66}, "sites": [["Na", "2a", 0, 0, 0], ["Na", "2b", 0, 0.5, 0], ["Na", "4e", 0.25, 0.25, 0], ["Ni", "2c", 0, 0, 0.5], ["Ni", "4f", 0.25, 0.25, 0.5], ["Mn", "2d", 0, 0.5, 0.5], ["O", "4i", 0.239, 0, 0.6817], ["O", "4i", 0.2744, 0, 0.2839], ["O", "8j", 0.0214, 0.2661, 0.3068]], "relaxed_in": "r²SCAN+U (U = 2.4 eV on Ni and 1.7 eV on Mn)", "starting_structure": "a guess, made by putting other elements into another crystal's structure, and relaxing or resizing it with learned potentials"}, "ground_state": {"method": "r²SCAN+U", "program": "our DFT code", "energy_above_hull_meV_per_atom": 10, "magnetic_order": "ferrimagnetic", "kind_of_order_is_decided_in_this_method": false}, "notes_on_the_results": {"notes": ["The remaining notes are on the crystal's structure and ground state.", "The magnetic order is undecided, since the lowest states are too close to rank with confidence.", "The gap depends on the order: in r²SCAN+U and on the same k-points, another state, with a net moment of 1.0 μB per formula unit, has a gap that is 0.06 eV wider."]}, "run_times": {"this_property": ["Our DFT code, r²SCAN+U single point with Bader charges (16 atoms, 288 k-points, spin-polarised): 47 s on 16 vCPUs (Intel Xeon)."]}}